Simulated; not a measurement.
{"formula": "AlN", "space_group": "P6_3mc", "property": "a dopant's or impurity's charge states, levels and formation energy", "of": {"defect": "K on Al's site"}, "series": ["Guests on Al's site in AlN (P6_3mc)", "K on Al's site in different crystals"], "results": {"r²SCAN": {"method": {"name": "r²SCAN supercell at one k-point, searched from several starting structures in PBEsol, corrected for its size, and set against HSE06's band edges, with the energies of the states that are stable or nearly so from a larger supercell of 156 atoms", "program": "VASP 6.6.1 for the supercells and the alignment of the band edges, and our DFT code for the host's permittivities, gap in HSE06 and competing phases, with our own scripts for the search, the relaxations and the size correction", "known_error": "As it's run here, against 16 measured levels of s and p elements on a site (12 in Si or Ge), this method was 0.09 eV off on average, or 7% of the gap (34% at worst), where guessing mid-gap is 31% off. That passed our mark. It gave no value for 2 more. The tests of the method as it's run here weren't blind: the calculation, and our rules for which values count, were refined after results on those cases had been seen, though nothing was fitted to them. Localised holes have come out as much as 0.8 eV too deep, which for Zn in Ga₂O₃ was 108% of the measured depth. Formation energies were checked only for 8 interstitial 3d metals in Si, and were 0.43 eV (16%) from measured ones on average, and mostly too low.", "formation_energies": "They are VASP's, all lowered by 0.05 eV, which is our DFT code's difference from it on single points at a charge of −2, each with its own elements. That is because VASP's PAW files here are lighter."}, "values": {"host_band_gap_in_HSE06_eV": 5.6, "stable_charges": [0, -1, -2], "further_charges_may_be_stable": true, "transition_levels": [{"charges": "0/-1", "above_valence_band_eV": null, "below_conduction_band_eV": null}, {"charges": "-1/-2", "rests_on": "the carrier's orbital in the distorted cell without it, which avoids self-interaction", "above_valence_band_eV": 2.56, "below_conduction_band_eV": 3.04, "kind": "hole localised at the defect"}], "formation_energy_with_fermi_level_at_valence_band_top_eV": {"0": null, "-1": 8.87, "-2": 11.43}, "formation_energy_with_fermi_level_in_mid_gap_eV": 5.83, "growth_for_these_energies": {"favours_the_defect": "most", "chemical_potentials_from_elements_at_0_K_eV": {"K": 0.0, "Al": -2.23}, "in_equilibrium_with": ["elemental K", "N₂ gas at 1000 K and 1 bar"]}, "unpaired_electrons": {"-1": 1, "-2": 0}, "capture_of_a_carrier": {"charge_before": -1, "captures": "electron", "zero_phonon_line_eV": 3.03, "relaxation_energy_eV": 0.8, "mean_phonon_energy_meV": 76, "huang_rhys_factor": 10.6, "classical_barrier_to_nonradiative_capture_eV": 1.56, "emission_peak_if_radiative_eV": 2.23, "emission_width_at_300_K_eV": 0.61}}, "bader_charges": {"method": "Bader's partition of r²SCAN's density in our DFT code, on VASP's structures and spins, in units of e. They are usually much smaller than formal charges.", "by_the_cell's_charge": {"−2": {"guest": 0.68, "atom_that_it_replaces": 2.5, "nearest_neighbours": [{"element": "N", "count": 4, "mean_charge": -2.43, "in_the_perfect_crystal": -2.5}]}}}, "second_code": {"method": "Our DFT code repeated the stable states in r²SCAN as single points on VASP's structures and spins, with its own PAW files and its own energies of the elements. It then searched each for a lower electronic state, with the spin free and the atoms held. The structures, the band edges, any change in a larger supercell and any hydrogen-like estimate are taken from the first calculation, so those aren't checked. For a localised carrier only the closed shell at its structure was repeated, since its energy is taken from that.", "levels_above_valence_band": {"(−1/−2)": {"VASP_eV": 2.56, "dft_eV": 2.53, "difference_as_percent_of_the_gap": -0.5}}, "formation_energy_from_the_elements_in_mid_gap": {"VASP_eV": 8.11, "dft_eV": 8.06, "difference_as_percent": -0.6}, "search_by_charge": {"−2": "It found no state more than 0.05 eV lower."}}}, "HSE06": {"method": {"name": "HSE06 supercell at one k-point, with the atoms relaxed from where r²SCAN left them after a search in PBEsol, and from its own state with a further hole, and corrected for its size, with r²SCAN's changes of energy in a larger supercell of 156 atoms", "program": "Our DFT code, after the semilocal runs in VASP 6.6.1, with our own scripts for the search, the relaxations and the size correction", "known_error": "As it's run here, against 18 measured levels of s and p elements on a site (13 in Si or Ge), this method was 0.08 eV off on average, or 9% of the gap (36% at worst), and mostly too high, where guessing mid-gap is 32% off. That passed our mark. The tests of the method as it's run here weren't blind: the calculation, and our rules for which values count, were refined after results on those cases had been seen, though nothing was fitted to them. It usually binds a localised hole less deeply than the study in r²SCAN does."}, "values": {"host_band_gap_eV": 5.6, "stable_charges": [2, 1, 0, -1, -2], "further_charges_may_be_stable": true, "transition_levels": [{"charges": "+2/+1", "above_valence_band_eV": 0.53, "below_conduction_band_eV": 5.07}, {"charges": "+1/0", "above_valence_band_eV": 1.14, "below_conduction_band_eV": 4.46}, {"charges": "0/-1", "above_valence_band_eV": 1.68, "below_conduction_band_eV": 3.91}, {"charges": "-1/-2", "above_valence_band_eV": 2.1, "below_conduction_band_eV": 3.49}], "capture_of_a_carrier": {"charge_before": -1, "captures": "electron", "zero_phonon_line_eV": 3.49, "relaxation_energy_eV": 0.88, "mean_phonon_energy_meV": 75, "huang_rhys_factor": 11.8, "classical_barrier_to_nonradiative_capture_eV": 1.93, "emission_peak_if_radiative_eV": 2.61, "emission_width_at_300_K_eV": 0.64}}}, "DD-RSH-CAM": {"method": {"name": "DD-RSH-CAM supercell at one k-point, with the atoms relaxed from where r²SCAN left them after a search in PBEsol, and from its own state with a further hole, and corrected for its size, with r²SCAN's changes of energy in a larger supercell of 156 atoms", "program": "Our DFT code, after the semilocal runs in VASP 6.6.1, with our own scripts for the search, the relaxations and the size correction", "known_error": "As it's run here, against 16 measured levels of s and p elements on a site (13 in Si or Ge), this method was 0.10 eV off on average, or 10% of the gap (42% at worst), and mostly too high, where guessing mid-gap is 31% off. That passed our mark. It gave no value for 2 more. The tests of the method as it's run here weren't blind: the calculation, and our rules for which values count, were refined after results on those cases had been seen, though nothing was fitted to them. Localised holes have come out over 1 eV too deep, which for Li in MgO is over 150% of the measured depth."}, "values": {"host_band_gap_eV": 6.4, "stable_charges": [2, 1, 0, -1, -2], "further_charges_may_be_stable": true, "transition_levels": [{"charges": "+2/+1", "above_valence_band_eV": 1.22, "below_conduction_band_eV": 5.18}, {"charges": "+1/0", "above_valence_band_eV": 1.86, "below_conduction_band_eV": 4.53}, {"charges": "0/-1", "above_valence_band_eV": 2.41, "below_conduction_band_eV": 3.99}, {"charges": "-1/-2", "above_valence_band_eV": 2.83, "below_conduction_band_eV": 3.56}], "capture_of_a_carrier": {"charge_before": -1, "captures": "electron", "zero_phonon_line_eV": 3.56, "relaxation_energy_eV": 0.95, "mean_phonon_energy_meV": 75, "huang_rhys_factor": 12.6, "classical_barrier_to_nonradiative_capture_eV": 1.8, "emission_peak_if_radiative_eV": 2.62, "emission_width_at_300_K_eV": 0.67}}}}, "agreement": "The functionals r²SCAN, HSE06 and DD-RSH-CAM agree that this defect can turn negative (an acceptor level), but not on whether it can also turn positive (a donor level): in r²SCAN it is stable at a charge of 0, −1 and −2; in HSE06 and DD-RSH-CAM at +2, +1, 0, −1 and −2. A level counts here however deep it is, and needn't dope the crystal. In r²SCAN a state at a disputed charge isn't counted, so that difference may not be real. Further charges may be stable in each. Of the levels that can be compared, (+2/+1) differs most: HSE06 and DD-RSH-CAM put it 9% and 19% of the way up their gaps, and differ by 10% of the gap. Levels that aren't settled in r²SCAN are left out of this comparison, and may differ more. These results aren't independent: the hybrids start from r²SCAN's structures and spins, from each other's, or from their own with a further hole, and try no other charge, and r²SCAN takes HSE06's band edges.", "formation_energy_from_the_elements_in_mid_gap": {"about": "The guest comes from its element at 0 K, and any atom that it replaces returns to its own, so no compound limits their chemical potentials. The Fermi level is in the middle of HSE06's gap, and each method has its own lowest charge there. The elements have r²SCAN's structures and magnetic orders in each method, but for weak moments and moves worth under 0.05 eV, and any change that r²SCAN found in a larger supercell is added in each, unless the notes on HSE06 say otherwise. Unless it's noted otherwise, the r²SCAN and rev-vdW-DF2 values are VASP's, shifted by our DFT code's difference from it on single points in r²SCAN. The HSE06 value comes from the same code and supercells as its levels, with no dispersion forces. The rev-vdW-DF2 value comes from single points in VASP on r²SCAN's structures and spins, at each charge within 0.5 eV of the lowest in r²SCAN. HSE06's and rev-vdW-DF2's formation energies haven't been checked against measurements.", "r²SCAN": {"program": "VASP, shifted towards our DFT code", "charge": -2, "energy_eV": 8.06}, "HSE06": {"program": "our DFT code", "charge": -2, "energy_eV": 8.07, "by_charge_with_fermi_level_at_valence_band_top_eV": {"+2": 8.22, "+1": 8.75, "0": 9.88, "−1": 11.57, "−2": 13.67}}, "rev-vdW-DF2": {"program": "VASP, shifted towards our DFT code", "charge": -2, "energy_eV": 7.73}, "agreement": {"on_the_sign": "they agree", "spread_eV": 0.34, "spread_as_percent_of_the_mean_size": 4}}, "explaining_quantities": {"about": "These are for the first supercell, and the charges that came out stable, except those whose energy is only an estimate. Each functional relaxes from the last one's structure, and stops once it's predicted to gain under 8 meV more (16 in r²SCAN, after its first step), so distances may be a few hundredths of an Å off its own minimum, or still the last one's. One k-point can split bonds that should be equal, by as much as 6% for a soft centre in a narrow gap, and so a splitting of that size doesn't show a real distortion. A guest's move off its site may be false too. Orbitals are Kohn–Sham ones at the supercell's one k-point, which misses the band edges, and count from that functional's own valence-band top with no correction for the cell's charge, so they aren't transition levels. The nearest atoms needn't all be bonded.", "host_band_edges_on_r²SCAN's_structure_with_the_mean_potentials_aligned": {"r²SCAN": {"valence_band_top_eV": 0.0, "conduction_band_bottom_eV": 4.91}, "HSE06": {"valence_band_top_eV": -0.65, "conduction_band_bottom_eV": 4.95}}, "host_static_permittivity_in_r²SCAN_principal_values": [7.8, 7.8, 9.2], "r²SCAN": {"moments_and_shares": "within VASP's atomic spheres", "nearest_atoms_of_the_replaced_atom_Å": {"N": [1.89, 1.89, 1.89, 1.9]}, "by_charge": {"-1": {"nearest_atoms_Å": {"N": [2.27, 2.36, 2.36, 2.42]}, "guest_off_its_site_Å": 0.2, "largest_move_of_a_host_atom_Å": 0.59, "percent_of_the_trapped_carrier_on_the_guest": 16}, "-2": {"nearest_atoms_Å": {"N": [2.36, 2.36, 2.36, 2.41]}, "guest_off_its_site_Å": 0.14, "largest_move_of_a_host_atom_Å": 0.65, "the_cell's_moment_μB": 0, "highest_filled_orbital": {"eV": 1.02, "percent_on_the_guest": 10}, "lowest_empty_orbital": {"eV": 5.8, "percent_on_the_guest": 2}}}}, "HSE06": {"moments_and_shares": "Hirshfeld's and Voronoi's, in our DFT code", "nearest_atoms_of_the_replaced_atom_Å": {"N": [1.89, 1.89, 1.89, 1.9]}, "by_charge": {"+2": {"nearest_atoms_Å": {"N": [2.33, 2.34, 2.34, 2.36]}, "guest_off_its_site_Å": 0.01, "largest_move_of_a_host_atom_Å": 0.46, "the_cell's_moment_μB": 4, "moment_on_the_guest_μB": 0.23, "highest_filled_orbital": {"eV": -0.27, "percent_on_the_guest": 0}, "lowest_empty_orbital": {"eV": 1.71, "percent_on_the_guest": 6}}, "+1": {"nearest_atoms_Å": {"N": [2.32, 2.32, 2.32, 2.41]}, "guest_off_its_site_Å": 0.09, "largest_move_of_a_host_atom_Å": 0.47, "the_cell's_moment_μB": 3, "moment_on_the_guest_μB": 0.18, "highest_filled_orbital": {"eV": 0.46, "percent_on_the_guest": 4}, "lowest_empty_orbital": {"eV": 1.95, "percent_on_the_guest": 7}}, "0": {"nearest_atoms_Å": {"N": [2.3, 2.32, 2.36, 2.43]}, "guest_off_its_site_Å": 0.16, "largest_move_of_a_host_atom_Å": 0.56, "the_cell's_moment_μB": 2, "moment_on_the_guest_μB": 0.12, "highest_filled_orbital": {"eV": 0.69, "percent_on_the_guest": 5}, "lowest_empty_orbital": {"eV": 2.18, "percent_on_the_guest": 6}}, "-1": {"nearest_atoms_Å": {"N": [2.29, 2.36, 2.36, 2.42]}, "guest_off_its_site_Å": 0.2, "largest_move_of_a_host_atom_Å": 0.59, "the_cell's_moment_μB": 1, "moment_on_the_guest_μB": 0.07, "highest_filled_orbital": {"eV": 0.86, "percent_on_the_guest": 5}, "lowest_empty_orbital": {"eV": 2.43, "percent_on_the_guest": 7}}, "-2": {"nearest_atoms_Å": {"N": [2.35, 2.35, 2.35, 2.42]}, "guest_off_its_site_Å": 0.13, "largest_move_of_a_host_atom_Å": 0.64, "the_cell's_moment_μB": 0, "highest_filled_orbital": {"eV": 0.9, "percent_on_the_guest": 6}, "lowest_empty_orbital": {"eV": 6.5, "percent_on_the_guest": 1}}}}, "DD-RSH-CAM": {"moments_and_shares": "Hirshfeld's and Voronoi's, in our DFT code", "nearest_atoms_of_the_replaced_atom_Å": {"N": [1.89, 1.89, 1.89, 1.9]}, "by_charge": {"+2": {"nearest_atoms_Å": {"N": [2.33, 2.33, 2.33, 2.36]}, "guest_off_its_site_Å": 0.02, "largest_move_of_a_host_atom_Å": 0.46, "the_cell's_moment_μB": 4, "moment_on_the_guest_μB": 0.23, "highest_filled_orbital": {"eV": -0.29, "percent_on_the_guest": 0}, "lowest_empty_orbital": {"eV": 3.01, "percent_on_the_guest": 7}}, "+1": {"nearest_atoms_Å": {"N": [2.32, 2.32, 2.32, 2.42]}, "guest_off_its_site_Å": 0.08, "largest_move_of_a_host_atom_Å": 0.47, "the_cell's_moment_μB": 3, "moment_on_the_guest_μB": 0.18, "highest_filled_orbital": {"eV": 0.51, "percent_on_the_guest": 4}, "lowest_empty_orbital": {"eV": 3.25, "percent_on_the_guest": 8}}, "0": {"nearest_atoms_Å": {"N": [2.3, 2.32, 2.36, 2.43]}, "guest_off_its_site_Å": 0.16, "largest_move_of_a_host_atom_Å": 0.56, "the_cell's_moment_μB": 2, "moment_on_the_guest_μB": 0.12, "highest_filled_orbital": {"eV": 0.69, "percent_on_the_guest": 5}, "lowest_empty_orbital": {"eV": 3.54, "percent_on_the_guest": 7}}, "-1": {"nearest_atoms_Å": {"N": [2.29, 2.37, 2.36, 2.43]}, "guest_off_its_site_Å": 0.19, "largest_move_of_a_host_atom_Å": 0.59, "the_cell's_moment_μB": 1, "moment_on_the_guest_μB": 0.06, "highest_filled_orbital": {"eV": 0.86, "percent_on_the_guest": 5}, "lowest_empty_orbital": {"eV": 3.84, "percent_on_the_guest": 7}}, "-2": {"nearest_atoms_Å": {"N": [2.35, 2.36, 2.36, 2.42]}, "guest_off_its_site_Å": 0.13, "largest_move_of_a_host_atom_Å": 0.65, "the_cell's_moment_μB": 0, "highest_filled_orbital": {"eV": 0.89, "percent_on_the_guest": 5}, "lowest_empty_orbital": {"eV": 7.39, "percent_on_the_guest": 1}}}}}, "structure": {"host": {"relaxed_in": "r²SCAN", "relaxed_by": "our DFT code", "cell": {"a": 3.107, "c": 4.979}, "sites": [["Al", "2b", "1/3", "2/3", 0], ["N", "2b", "1/3", "2/3", 0.3816]], "starting_structure": "a measured one from the Crystallography Open Database"}, "defect_in_r²SCAN": {"supercell_vectors_Å": [[7.768, 2.691, -4.979], [-1.554, 8.072, -4.979], [7.768, 2.691, 4.979]], "the_16_nearest_atoms_from_the_guest_by_charge_Å": {"-1": [["N", 1.82, -1.05, -0.86], ["N", -2.0, -0.96, -0.8], ["N", -0.17, 2.21, -0.8], ["N", -0.15, 0.09, 2.42], ["Al", 1.43, -0.82, 2.55], ["Al", 3.06, 0.1, -0.07], ["Al", 1.45, -2.7, -0.07], ["Al", -1.76, -2.59, -0.09], ["Al", 1.37, 2.82, -0.09], ["Al", -1.74, -0.81, 2.51], ["Al", -0.17, 1.92, 2.51], ["N", -0.16, 0.09, -3.16], ["Al", 1.42, -0.82, -2.73], ["Al", -1.75, -0.81, -2.59], ["Al", -0.17, 1.92, -2.59], ["Al", -1.71, 2.82, -0.09]], "-2": [["N", -1.91, -1.07, -0.89], ["N", -0.03, 2.19, -0.89], ["N", 1.89, -1.09, -0.9], ["N", -0.01, 0.01, 2.41], ["Al", 1.58, -0.91, 2.47], ["Al", -1.59, -0.9, 2.46], ["Al", -0.02, 1.84, 2.46], ["Al", -1.61, -2.69, -0.17], ["Al", 1.52, 2.74, -0.17], ["Al", 1.6, -2.71, -0.17], ["Al", 3.15, -0.03, -0.17], ["Al", -1.56, 2.76, -0.17], ["Al", -3.17, -0.03, -0.16], ["Al", -1.6, -0.9, -2.67], ["Al", -0.02, 1.83, -2.67], ["Al", 1.58, -0.91, -2.68]]}}}, "notes": {"on all the methods": ["Charges from +2 to −2 were calculated, in a supercell of 64 atoms whose images lie 9.6 Å apart. There, at one mean-value k-point, away from Γ, VASP relaxed 53 defect structures with PBEsol, and then, with r²SCAN, the best at each charge that the defect held. A relaxation stops, often at its first step in the second functional, once it is predicted to gain under 4 meV more in the first or 8 meV in the second (16 after its first step), and that gain is counted. One that runs out of steps may have up to 50 meV left. The size correction (after Kumagai and Oba) uses a static permittivity of 7.8 to 9.2 by axis. Of the structures in PBEsol, 28 began from random distortions, at charges of +2, +1, 0, −1 and −2. Where PBEsol left other forms near the best there, the lowest few were relaxed in r²SCAN too. That stage, with its finds carried to nearby charges, lowered the first supercell's own state by 3.37 eV at +2.", "Only the nearest neighbours are listed, so longer bonds may be left out.", "Every value leaves out spin–orbit coupling, which in r²SCAN hardly changes the host's gap.", "The host was relaxed with its symmetry kept. On a coarser k-mesh that both codes took, VASP's gap with the supercell's PAW files differs from our DFT code's in HSE06 by −0.013 eV (−0.2%), and in DD-RSH-CAM by −0.056 eV (−0.9%). The conduction-band bottom is set by our DFT code's gap, so depths below it from VASP's cells would change by as much against VASP's own.", "DD-RSH-CAM's share of exact exchange comes from the electronic permittivity in r²SCAN, and wasn't made self-consistent. Fitted to the screening in the random-phase approximation on r²SCAN's bands, its inverse range is 1.43 Å⁻¹.", "The search can still miss a lower structure. In 91 settled defects of a random sample, twelve further random starting structures at each charge that they held lowered the least energy at some Fermi level by over 0.1 eV in 11, in r²SCAN's first supercell. The median of those falls was 0.4 eV (17% of the gap), and the largest 1.9 eV. Counting unstable charges too, 27 of 424 states fell by over 0.1 eV. This record's values include no such further random structures.", "To scale any error here, 0.1 eV is 1.8% of this crystal's gap in HSE06. The tests and other runs of ours that the methods' notes cite mostly used earlier builds of the programs."], "on r²SCAN": ["Aligned by the mean electrostatic potential, HSE06's valence-band top lies 0.65 eV below r²SCAN's, and its conduction-band bottom 0.04 eV above r²SCAN's, whose gap is 4.91 eV with the supercell's settings. Unless it is said below, a deep level stays put while those edges move, so its depth changes by that edge's shift.", "With r²SCAN, VASP also relaxed the states that are stable or nearly so in a larger supercell, of 156 atoms whose images lie 12.3 Å apart, and corrected them likewise. That changed their energies by +0.01 eV at −1, +0.01 eV at −1 with the hole trapped and −0.05 eV at −2. The results include those changes, while the structures and the relaxation that follows a capture are the first cell's. Any other charge takes the change of the nearest one that was repeated without a trapped carrier. Counting from the valence-band top, the first cell alone gave (0/−1) not settled; (−1/−2) at 2.62 eV.", "The level (0/−1) isn't given: a further hole may well be held like the one before it, but this method can't show how deeply. At the level (−1/−2) the hole is localised on a single N (one with 3 Al and 1 K neighbours). Its energy is taken from the orbital that it empties, in the distorted cell with that orbital filled, since r²SCAN would spread it out, and moves with the valence-band top from r²SCAN to HSE06. It isn't known whether the defect can turn positive.", "At a charge of −2, it has 4 N at 2.36 to 2.41 Å, where Al had 4 N at 1.89 Å. At a charge of −1 the defect has the localised hole. 66% of its orbital is on one N, with 16% on one K nearby. The N's 3 bonds to Al, of 1.80 Å, lengthen by 0.09 Å, and its bond to K, of 2.36 Å, shortens by 0.09 Å.", "At a charge of −1 the defect can capture an electron from the conduction-band bottom, which frees 3.03 eV. The atoms then move, by 1.6 amu^½ Å in mass-weighted distance, and give 0.80 eV to phonons, so the emission peaks at 2.23 eV. Of that relaxation, 0.24 eV is the correction for the cell's size, mostly for the ions' polarisation beyond it. The motion and its forces are only those within the cell. By the forces that set off that motion, the phonons' mean energy is 76 meV, and so the Huang–Rhys factor is 11. That makes the band 0.58 eV wide at half its height in the cold, and 0.61 eV at 300 K. The two states' parabolas cross 1.6 eV up, which is the classical barrier to capture without light. Any error in HSE06's gap passes into these energies. Stiff modes rule the phonons' mean energy, so the Huang–Rhys factor is a lower bound. In our tests of an earlier version of this method in GaN, emission peaks were 0.15 to 0.9 eV too low, or 4 to 26% of its gap.", "These further numbers aren't settled. States at a charge of +2, +1 and 0 aren't counted, since this method can't put a further, loosely held hole on the same footing as the trapped first one. If they are counted, then by r²SCAN's own states, at +2, +1, 0, −1 and −2, without the trapped one, (+2/+1) lies 0.82 eV above the valence-band top, (+1/0) lies 1.28 eV above the valence-band top and (0/−1) lies 1.88 eV above the valence-band top.", "These numbers aren't settled, and are only for information. With the Fermi level at the valence-band top, the formation energy came out at 8.73 eV or less at a charge of 0. A bound isn't a run's energy, but that of the next charge with a weakly bound carrier added.", "N₂ is taken as no richer than at 1000 K and 1 bar, and all else is at 0 K.", "The supercell's shape and volume were held, and the strain around this K reaches its images, so the formation energies may be too high or too low.", "HSE06 often makes so wide a gap too narrow, by a few tenths of an eV or, in the widest, by over 2 eV, so levels may lie further from one edge or both than is given, and one just inside the true gap may be missed. The edges' error also passes into the formation energies of charged states, and of those with a shallow or localised carrier.", "The chemical potentials rest on energies at 0 K in r²SCAN, by our DFT code, of the elements, the host and any competing phases, each relaxed within its symmetry and searched for lower magnetic states in small cells. Those phases were picked from lists of known and predicted crystals by earlier calculations and learned potentials' estimates, so one may have been missed. Unmeasured cells that seem to be only the host with a little of the guest weren't counted."], "on HSE06": ["Our DFT code then relaxed the perfect cell and seven of the defect's structures in HSE06, on the same lattice. The perfect cell's atoms hardly moved. The valence-band top and the gap of 5.60 eV are HSE06's by our DFT code for the crystal's own cell, whose atoms were relaxed likewise, but on a k-mesh and with its symmetry kept. That hardly changed the gap.", "At each structure's end our DFT code searched for a lower electronic state, with the net spin free. The atoms were held in that search, so it can miss a state that is lower only once they have moved. For the states that count it found none more than 0.03 eV lower.", "At a charge of 0 the defect was also relaxed from this hybrid's state at a charge of −1, with a further hole put on another N nearby, which gave the state that counts, whose gain on relaxing is from there. It takes the larger supercell's change at −1, whatever is said of its own charge.", "With r²SCAN, VASP also relaxed the states that are stable or nearly so in a larger supercell, of 156 atoms whose images lie 12.3 Å apart, and corrected them likewise. That changed their energies by +0.01 eV at −1 and −0.05 eV at −2. HSE06 wasn't run in that cell, and its energies at those charges are given the same changes. Any other charge takes the change of the nearest one that was repeated without a trapped carrier. Where its own hole is spread and not trapped, that state takes the change of the one without it.", "As the Fermi level rises through the gap, the defect's charge goes from +2 to +1, then 0, then −1, then −2. (+2/+1) lies 0.53 eV above the valence-band top and 5.07 eV below the conduction-band bottom. (+1/0) lies 1.14 eV above the valence-band top and 4.46 eV below the conduction-band bottom. (0/−1) lies 1.68 eV above the valence-band top and 3.91 eV below the conduction-band bottom. (−1/−2) lies 2.10 eV above the valence-band top and 3.49 eV below the conduction-band bottom.", "Counting from the valence-band top, the study from r²SCAN's energies, in the same gap, has (0/−1) not settled; (−1/−2) at 2.56 eV. That study's energy at a charge of −1 isn't plain r²SCAN's, whose self-interaction tends to spread a carrier. The trapped hole's energy is taken from its orbital, as calculated in the same structure without that carrier.", "At a charge of −2, it has 4 N at 2.35 to 2.42 Å, where Al had 4 N at 1.89 Å. At a charge of −1, with one unpaired electron and 70% of the atoms' spin on one N, it has 4 N at 2.29 to 2.42 Å, where Al had 4 N at 1.89 Å. At a charge of 0, with two unpaired electrons and 69% of the atoms' spin on two N, it has 4 N at 2.30 to 2.43 Å, where Al had 4 N at 1.89 Å. At a charge of +1, with three unpaired electrons and 70% of the atoms' spin on three N, it has 4 N at 2.32 to 2.41 Å, where Al had 4 N at 1.89 Å. At a charge of +2, with four unpaired electrons and 69% of the atoms' spin on four N, it has 4 N at 2.33 to 2.36 Å, where Al had 4 N at 1.89 Å.", "The defect's own relaxation in HSE06 gained 0.01 eV at +2, 0.26 eV at +1, 0.65 eV at 0, 0.01 eV at −1 and 0.00 eV at −2. With self-interaction taken out, the study in r²SCAN traps a hole 2.56 eV from the valence-band top, at a charge of −1. Methods can differ by half an eV or more on such a carrier, even on one structure.", "At a charge of −1 the defect can capture an electron from the conduction-band bottom, which frees 3.49 eV. The atoms then move, by 1.7 amu^½ Å in mass-weighted distance, and give 0.88 eV to phonons, so the emission peaks at 2.61 eV. Of that relaxation, 0.23 eV is the correction for the cell's size, mostly for the ions' polarisation beyond it. The motion and its forces are only those within the cell. By the forces that set off that motion, the phonons' mean energy is 75 meV, and so the Huang–Rhys factor is 12. That makes the band 0.61 eV wide at half its height in the cold, and 0.64 eV at 300 K. The two states' parabolas cross 1.9 eV up, which is the classical barrier to capture without light. Any error in HSE06's gap passes into these energies. Stiff modes rule the phonons' mean energy, so the Huang–Rhys factor is a lower bound. This hybrid's light, as it's calculated here, wasn't checked against measurement.", "HSE06 often makes so wide a gap too narrow, by a few tenths of an eV or, in the widest, by over 2 eV, so levels may lie further from one edge or both than is given, and one just inside the true gap may be missed.", "The search can miss holes that are trapped on separate anions, and the hybrid was given a further start for them only where its notes say so, on one choice of atoms. So a state with several holes may lie lower than any here, by some tenths of an eV or more, which would move or add levels on the valence band's side.", "A further hole began with its spin parallel to the others. "], "on DD-RSH-CAM": ["Our DFT code then relaxed the perfect cell and seven of the defect's structures in DD-RSH-CAM, on the same lattice. The perfect cell's atoms hardly moved. The valence-band top and the gap of 6.40 eV are DD-RSH-CAM's by our DFT code for the crystal's own cell, whose atoms were relaxed likewise, but on a k-mesh and with its symmetry kept. That hardly changed the gap. DD-RSH-CAM's share of exact exchange falls from 100% at short range to 24% at long range, which is the inverse of the crystal's electronic permittivity, and is half way between at 0.3 Å.", "At each structure's end our DFT code searched for a lower electronic state, with the net spin free. The atoms were held in that search, so it can miss a state that is lower only once they have moved. For the states that count it found none more than 0.03 eV lower.", "At a charge of 0 the defect was also relaxed from this hybrid's state at a charge of −1, with a further hole put on another N nearby, which gave the state that counts, whose gain on relaxing is from there. It takes the larger supercell's change at −1, whatever is said of its own charge.", "With r²SCAN, VASP also relaxed the states that are stable or nearly so in a larger supercell, of 156 atoms whose images lie 12.3 Å apart, and corrected them likewise. That changed their energies by +0.01 eV at −1 and −0.05 eV at −2. DD-RSH-CAM wasn't run in that cell, and its energies at those charges are given the same changes. Any other charge takes the change of the nearest one that was repeated without a trapped carrier. Where its own hole is spread and not trapped, that state takes the change of the one without it.", "As the Fermi level rises through the gap, the defect's charge goes from +2 to +1, then 0, then −1, then −2. (+2/+1) lies 1.22 eV above the valence-band top and 5.18 eV below the conduction-band bottom. (+1/0) lies 1.86 eV above the valence-band top and 4.53 eV below the conduction-band bottom. (0/−1) lies 2.41 eV above the valence-band top and 3.99 eV below the conduction-band bottom. (−1/−2) lies 2.83 eV above the valence-band top and 3.56 eV below the conduction-band bottom.", "Counting from the valence-band top, the study from r²SCAN's energies, in HSE06's gap of 5.6 eV, has (0/−1) not settled; (−1/−2) at 2.56 eV. That puts (−1/−2) 3.03 eV below HSE06's conduction-band bottom. That study's energy at a charge of −1 isn't plain r²SCAN's, whose self-interaction tends to spread a carrier. The trapped hole's energy is taken from its orbital, as calculated in the same structure without that carrier.", "At a charge of −2, it has 4 N at 2.35 to 2.42 Å, where Al had 4 N at 1.89 Å. At a charge of −1, with one unpaired electron and 73% of the atoms' spin on one N, it has 4 N at 2.29 to 2.43 Å, where Al had 4 N at 1.89 Å. At a charge of 0, with two unpaired electrons and 73% of the atoms' spin on two N, it has 4 N at 2.30 to 2.43 Å, where Al had 4 N at 1.89 Å. At a charge of +1, with three unpaired electrons and 73% of the atoms' spin on three N, it has 4 N at 2.32 to 2.42 Å, where Al had 4 N at 1.89 Å. At a charge of +2, with four unpaired electrons and 72% of the atoms' spin on four N, it has 4 N at 2.33 to 2.36 Å, where Al had 4 N at 1.89 Å.", "The defect's own relaxation in DD-RSH-CAM gained 0.01 eV at +2, 0.39 eV at +1, 0.65 eV at 0, 0.01 eV at −1 and 0.00 eV at −2. With self-interaction taken out, the study in r²SCAN traps a hole 2.56 eV from the valence-band top, at a charge of −1. Methods can differ by half an eV or more on such a carrier, even on one structure.", "At a charge of −1 the defect can capture an electron from the conduction-band bottom, which frees 3.56 eV. The atoms then move, by 1.7 amu^½ Å in mass-weighted distance, and give 0.95 eV to phonons, so the emission peaks at 2.62 eV. Of that relaxation, 0.24 eV is the correction for the cell's size, mostly for the ions' polarisation beyond it. The motion and its forces are only those within the cell. By the forces that set off that motion, the phonons' mean energy is 75 meV, and so the Huang–Rhys factor is 13. That makes the band 0.63 eV wide at half its height in the cold, and 0.67 eV at 300 K. The two states' parabolas cross 1.8 eV up, which is the classical barrier to capture without light. Any error in DD-RSH-CAM's gap passes into these energies. Stiff modes rule the phonons' mean energy, so the Huang–Rhys factor is a lower bound. This hybrid's light, as it's calculated here, wasn't checked against measurement.", "The search can miss holes that are trapped on separate anions, and the hybrid was given a further start for them only where its notes say so, on one choice of atoms. So a state with several holes may lie lower than any here, by some tenths of an eV or more, which would move or add levels on the valence band's side.", "A further hole began with its spin parallel to the others. "]}, "run_times": ["HSE06 single point, with a search for lower states, in our DFT code (64 atoms): 76 s on 8 vCPUs (AMD EPYC).", "HSE06 relaxation, with a search for lower states, in our DFT code, 2 runs (64 atoms): 37 to 409 s each on 8 vCPUs (AMD EPYC, Intel Xeon).", "HSE06 band edges of the host in our DFT code, 2 runs (4 atoms): 5 to 7 s each on 16 vCPUs (AMD EPYC, Intel Xeon).", "HSE06 relaxation of the host's own cell in our DFT code (4 atoms): 16 s on 8 vCPUs (Intel Xeon).", "HSE06 relaxation, with a search for lower states, in our DFT code, 6 runs (64 atoms): 11 to 21 s each on one H200.", "DD-RSH-CAM single point, with a search for lower states, in our DFT code (64 atoms): 127 s on 8 vCPUs (AMD EPYC).", "DD-RSH-CAM relaxation, with a search for lower states, in our DFT code, 2 runs (64 atoms): 60 to 461 s each on 8 vCPUs (AMD EPYC).", "DD-RSH-CAM band edges of the host in our DFT code (4 atoms): 6 s on 16 vCPUs (AMD EPYC).", "DD-RSH-CAM relaxation of the host's own cell in our DFT code (4 atoms): 20 s on 8 vCPUs (Intel Xeon).", "DD-RSH-CAM relaxation, with a search for lower states, in our DFT code, 6 runs (64 atoms): 16 to 34 s each on one H200.", "HSE06 single point, with a search for lower states, in our DFT code (64 atoms): 8 s on one H200.", "DD-RSH-CAM single point, with a search for lower states, in our DFT code (64 atoms): 9 s on one H200.", "HSE06 single point of a reference in our DFT code, 2 runs (1 atoms): 12 to 30 s each on 8 vCPUs (AMD EPYC).", "r²SCAN single point, with a search for lower states, in our DFT code, 3 runs (64 atoms): 19 to 48 s each on 8 vCPUs (AMD EPYC, Intel Xeon).", "r²SCAN single point of a reference in our DFT code, 2 runs (1 atoms): 3 to 5 s each on 8 vCPUs (AMD EPYC)."]}